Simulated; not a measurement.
{"formula": "Al0.75Y0.25B2", "space_group": "P6/mmm", "property": "random alloy", "of": {"alloy": "Al1-xYxB2", "x": 0.25}, "method": {"name": "r²SCAN on a special quasirandom cell of 60 atoms, at 0 K and without the entropy of mixing", "program": "The DFT code, and icet 4.0 for the arrangement", "known_error": "We have no test on such alloys, and in our tests on eight alloys of two metals, the mixing energy missed the measured or fitted one by 17 meV per atom on average, and by 48 in Cu–Au."}, "notes": ["Neither end member was found to have moments, and the cell was calculated without spin.", "The distances are means over each shared site's 12 nearest atoms."], "structure": {"cell": {"a": 3.055, "c": 3.542}, "sites": [[{"Al": 0.75, "Y": 0.25}, "1a", 0, 0, 0], ["B", "2d", "1/3", "2/3", 0.5]], "relaxed_in": "r²SCAN", "starting_structure": "one between the relaxed AlB2 and YB2, both begun in the structure of AlB2, which is a calculated one from the Materials Project"}, "values": {"mixing_energy_meV_per_atom": 56.1, "interaction_parameter_eV_per_shared_site": 0.897, "formation_energy_eV_per_atom": -0.135, "density_g_per_cm3": 3.72, "volume_Å3_per_atom": 9.54, "volume_above_vegards_law_percent": 2.6, "mean_nearest_neighbour_distances_Å": {"Al–B": 2.48, "Y–B": 2.57}}, "ground_state": {"method": "r²SCAN", "program": "dft", "energy_above_hull_meV_per_atom": 172}, "notes_on_the_results": {"notes": ["Among measured and predicted phases the hull is of Al23B50 (P-1), YB4 (P4/mbm) and Al, and lies 116 meV per atom below the end members in this structure, from which the mixing energy is taken.", "The mixing energy takes the end members on the cell's own k-points, and would be 56.0 meV per atom with them on their usual meshes. In our tests on small cells of metals, the k-points left errors of up to 4 meV per atom in the mixing energy.", "The structure is the supercell's average, in AlB2's symmetry, and the atoms lie up to 0.28 Å from its sites. A learned potential took the relaxation's first steps, and DFT finished it.", "The formation energy is relative to fcc Al, hcp Y (ferromagnetic in r²SCAN, unlike the real metal; the moments lower that metal by about 40 meV per Y atom) and α-rhombohedral B."]}, "run_times": {"this_property": ["r²SCAN single point, 3 runs (3 atoms): from 3 s (1,584 k-points, spin-polarised, light settings) to 5 s (448 k-points, spin-polarised) on 4 vCPUs (Intel Xeon), summing to 12 s.", "r²SCAN relaxation, 2 runs (3 atoms): 5 s (1,764 k-points, 5 steps) and 16 s (9,680 k-points, 7 steps) on 4 vCPUs.", "r²SCAN single point with band energies (3 atoms, 2,028 k-points, bands at 580 k-points): 11 s on 4 vCPUs (AMD EPYC 7R43).", "The learned potential PET-MAD, first guess at the structure, which DFT may not use (3 atoms): 14 s on 4 vCPUs (Intel Xeon).", "r²SCAN single point, 6 runs (3 atoms): from 5 s (1,089 k-points, light settings) to 22 s (3,600 k-points) on 4 vCPUs (AMD EPYC), summing to 53 s.", "r²SCAN single point, 2 runs: 12 s (3 atoms, 3,600 k-points) and 88 s (60 atoms, 180 k-points) on 16 vCPUs (AMD EPYC).", "r²SCAN relaxation, 4 runs (3 atoms): from 5 s (448 k-points, 2 steps) to 16 s (6,800 k-points, 5 steps) on 4 vCPUs (AMD EPYC), summing to 36 s.", "r²SCAN relaxation (60 atoms, 80 k-points, 6 steps): 77 s on 16 vCPUs (AMD EPYC).", "r²SCAN single point with band energies (3 atoms, 1,440 k-points, bands at 414 k-points): 7 s on 4 vCPUs (AMD EPYC).", "The learned potential PET-MAD, relaxations of the shaken end members, with the choice of their supercell (60 atoms): 27 s on 4 vCPUs (Intel Xeon).", "icet and the learned potential PET-MAD, search for a special quasirandom structure, and its relaxation to start DFT from (60 atoms): 31 s on 4 vCPUs (Intel Xeon).", "Together these used 61 vCPU-minutes.", "Its runs, timed or not, include those on its pure end members."]}}